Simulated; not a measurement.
{"formula": "MgNiSiO4", "space_group": "Pnma", "property": "lattice thermal conductivity", "of": {"temperature_K": 600}, "method": {"name": "the phonons' Boltzmann equation with three-phonon, four-phonon and isotope scattering but none by spins, and wave-like tunnelling between branches, on forces from r²SCAN+U", "program": "The DFT code, phono3py 4.13 and FourPhonon 1.3, with our own scripts for the force constants", "known_error": "In our test of r²SCAN near 300 K on 44 crystals that are bonded in three dimensions, it lay typically 13% above single crystals' measured values and 50% above polycrystals', and one in ten was off by a factor of 2. None of those was a metal or a magnet, or held hydrogen."}, "notes": ["The crystal is taken as perfectly ordered, and any mixing of its elements on one kind of site, as in a solid solution, would usually lower the conductivity, and greatly if their masses differ widely.", "The conductivity is a mean over directions, for the perfect lattice as it is at 0 K, whether or not that survives to this temperature.", "The force constants were fitted to the forces in 26 randomly displaced supercells, with Born charges found by perturbation theory with PBEsol+U, on the crystal as relaxed in that, with a U of 6.2 eV on Ni.", "The strongest bonds set the cubic forces' share, which says little of a loosely held atom.", "The carriers' medians are weighted by the heat that each mode carries, and that of the free path needn't be the product of the other two. These medians follow whichever modes still carry the heat, so more scattering can raise them.", "The carriers' speed along a direction is only its part that way, and the figures that name no direction are of the mean.", "Branches are counted from the lowest at each wavevector.", "The phonons' mesh has 189 wavevectors, and a listed mode's share of the heat is that of all its equivalent wavevectors together. The modes nearest Γ also stand for the longer waves that the mesh misses, so their shares, and those of the lowest frequencies, depend on the mesh.", "Tunnelling between branches is in the conductivity, and is left out of the shares of the heat and of the medians.", "An element's sites are numbered in the order in which the structure lists them.", "The heat capacity and the diffusivity too are the vibrations' alone.", "Wavevectors q are in the reciprocal axes of the conventional cell.", "The remaining notes are on the crystal's structure and ground state.", "In our tests on oxides of divalent Mn or Ni, the gap in r²SCAN with a U was mostly too narrow, by up to 1.8 eV.", "r²SCAN+U can choose the wrong magnetic order, or give one to a crystal that really has none."], "values": {"conductivity_W_per_m_K": 5.5, "conductivity_by_axis_W_per_m_K": {"a": 3.3, "b": 6.1, "c": 7.0}, "isotopically_pure_conductivity_W_per_m_K": 5.5, "conductivity_in_100_nm_grains_W_per_m_K": 4.3, "conductivity_by_axis_within_one_100_nm_grain_W_per_m_K": {"a": 2.6, "b": 5.0, "c": 5.3}, "frequency_below_which_heat_is_carried_in_100_nm_grains_cm-1": {"50%": 114, "90%": 299}, "percent_of_heat_by_the_lowest_three_branches_in_100_nm_grains": 57, "lattice_thermal_diffusivity_mm2_per_s": 1.5, "isochoric_heat_capacity_MJ_per_m3_K": 3.59, "heat_carriers": {"median_free_path_nm": 16, "median_speed_km_per_s": 4.2, "median_lifetime_ps": 3.7, "percent_of_heat_capacity_that_carries_half_the_heat": 0.78}, "heat_carriers_along_the_best_direction": {"median_speed_km_per_s": 3.2, "median_lifetime_ps": 3.7, "percent_of_heat_capacity_that_carries_half_the_heat": 0.45}, "heat_carriers_along_the_worst_direction": {"median_speed_km_per_s": 3.1, "median_lifetime_ps": 5.8, "percent_of_heat_capacity_that_carries_half_the_heat": 0.21}, "frequency_below_which_heat_is_carried_cm-1": {"50%": 92, "90%": 245}, "percent_of_heat_by_frequency_cm-1": {"0 to 100": 53, "100 to 150": 25, "150 to 200": 9, "200 to 250": 4, "250 to 300": 2, "300 to 350": 2, "350 to 400": 1, "400 to 450": 1, "over 450": 5}, "percent_of_heat_by_branch": {"1": 18, "2": 28, "3": 19, "4": 6, "5": 6, "6": 1, "7 to 84": 21}, "modes_that_carry_the_most_heat": [{"branch": 3, "at": "q = (0, 0, 1/9)", "equivalent_wavevectors": 2, "frequency_cm-1": 70, "speed_km_per_s": 8.8, "lifetime_ps": 20, "percent_of_heat": 7.2}, {"branch": 2, "at": "q = (0, 1/7, 1/9)", "equivalent_wavevectors": 4, "frequency_cm-1": 53, "speed_km_per_s": 4.6, "lifetime_ps": 27, "percent_of_heat": 5.1}, {"branch": 2, "at": "q = (1/3, 0, 1/9)", "equivalent_wavevectors": 4, "frequency_cm-1": 61, "speed_km_per_s": 4.3, "lifetime_ps": 20, "percent_of_heat": 4.2}, {"branch": 3, "at": "q = (0, 1/7, 0)", "equivalent_wavevectors": 2, "frequency_cm-1": 61, "speed_km_per_s": 7.4, "lifetime_ps": 12, "percent_of_heat": 3.2}, {"branch": 2, "at": "q = (1/3, 1/7, 1/9)", "equivalent_wavevectors": 8, "frequency_cm-1": 70, "speed_km_per_s": 4.2, "lifetime_ps": 6.7, "percent_of_heat": 2.2}, {"branch": 3, "at": "q = (0, 1/7, 1/9)", "equivalent_wavevectors": 4, "frequency_cm-1": 90, "speed_km_per_s": 7.9, "lifetime_ps": 4.0, "percent_of_heat": 2.2}, {"branch": 3, "at": "q = (1/3, 0, 0)", "equivalent_wavevectors": 2, "frequency_cm-1": 76, "speed_km_per_s": 6.5, "lifetime_ps": 6.5, "percent_of_heat": 2.1}, {"branch": 1, "at": "q = (1/3, 1/7, 1/9)", "equivalent_wavevectors": 8, "frequency_cm-1": 66, "speed_km_per_s": 4.1, "lifetime_ps": 6.0, "percent_of_heat": 1.9}], "heat_capacity_weighted_anharmonic_linewidth_percent_of_frequency": 2.7, "cubic_forces_at_classical_thermal_displacements_percent_of_harmonic": 19, "four_phonon_percent_of_heat_carrying_phonons_scattering": 8, "tunnelling_percent_of_conductivity": 12}, "structure": {"cell": {"a": 10.207, "b": 5.944, "c": 4.739}, "sites": [["Mg", "4c", 0.2246, 0.25, 0.4883], ["Ni", "4a", 0, 0, 0], ["Si", "4c", 0.407, 0.25, 0.9243], ["O", "4c", 0.0551, 0.25, 0.7188], ["O", "4c", 0.4065, 0.25, 0.266], ["O", "8d", 0.1627, 0.5319, 0.2754]], "relaxed_in": "r²SCAN+U (U = 2.4 eV on Ni)", "starting_structure": "a calculated one from the Open Quantum Materials Database"}, "ground_state": {"method": "r²SCAN+U", "program": "dft", "energy_above_hull_meV_per_atom": 0, "magnetic_order": "antiferromagnetic"}, "notes_on_the_results": {"notes": ["The forces are those of the antiferromagnetic state that was calculated, at 0 K. Its spins then have less symmetry than the crystal, so the fit averages the force constants over their domains, and misses the harmonic forces by 0.3%. Heat that the spins carry is left out, and so is their scattering of phonons. That scattering would lower the lattice's part, above all where the spins are disordered. In our test at 300 K, MnF₂, MnO and MnTe, and NiO and Fe₂O₃ with a U, came out at 0.7 to 1.4 times their measured conductivities, but Cr₂O₃ at 3.4 times.", "The conductivity would be 8% higher without four-phonon scattering, and unchanged in the relaxation-time approximation.", "Our own correction for the longest sound waves, which phono3py's mesh samples poorly, gives 13% of the conductivity.", "The grains' walls are taken to scatter every phonon. The conductivity in grains includes 0.65 W/(m K) of tunnelling, which was calculated again with the walls' scattering added to the modes' widths. The values by axis within one grain include tunnelling.", "Tunnelling isn't calculated again for the mean values without four-phonon scattering and with one isotope of each element, but is held at 0.65 W/(m K).", "By the fitted force constants, the lowest optical mode at Γ is 91 cm⁻¹, moving the atoms mostly along b, with 48% of its kinetic energy on Ni, 31% on O (14% on O3 and 10% on O1) and 15% on Si; and the lowest mode of the waves that double the cell, at q = (1/2, 0, 0), is 62 cm⁻¹, moving the atoms mostly along b, with 38% of its kinetic energy on Ni, 35% on O (17% on O3), 16% on Si and 11% on Mg. A mode can be low because its atoms are heavy, so these shares needn't show which atom is held most loosely.", "A separate calculation of its harmonic spectrum, by frozen waves, found no imaginary mode at its own wavevectors."]}, "run_times": {"this_property": ["Drawing of randomly displaced supercells: 5 s on 4 vCPUs (AMD EPYC).", "r²SCAN+U single point, 30 runs (spin-polarised): from 34 s (168 atoms, 2 k-points) to 2.8 min (280 atoms, 4 k-points) on 16 vCPUs, summing to 43 min.", "PBEsol+U single point (56 atoms, 16 k-points, spin-polarised): 39 s on 4 vCPUs (AMD EPYC).", "PBEsol+U single point (56 atoms, 72 k-points, spin-polarised): 32 s on 16 vCPUs (AMD EPYC).", "PBEsol+U relaxation (56 atoms, 16 k-points, spin-polarised, 5 steps): 21 s on 16 vCPUs (AMD EPYC).", "PBEsol+U single point with band energies, 2 runs (56 atoms, 72 k-points, spin-polarised): 31 s (bands at 4 k-points) and 1.9 min (bands at 54 k-points) on 16 vCPUs (AMD EPYC).", "PBEsol+U DFPT permittivity and Born charges with their ground state (56 atoms, 16 k-points, further k-points of its own for the field's response, spin-polarised): 54 s on 16 vCPUs (AMD EPYC).", "phono3py and FourPhonon, phonon Boltzmann transport with three-phonon scattering and randomly sampled four-phonon processes, after a fit of force constants to given forces (28 atoms, 189 three-phonon q-points): 6.0 min on 16 vCPUs (Intel Xeon).", "Together these used 14 vCPU-hours."]}}